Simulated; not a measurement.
{"formula": "Cs2Au2Tl2O", "space_group": "C2/m", "property": "relaxed structure and formation energy", "method": {"name": "r²SCAN", "program": "our DFT code", "known_error": "On alloys and other crystals with few anions or none in our tests, it missed measured formation enthalpies by 0.05 eV per atom and volumes by 1.5% on average. Its competing phases and elements may have used any of our builds. Put on one zero, their energies agreed within 0.13 meV per atom in nine of ten, but about one magnetic run in fifty ended in another state."}, "notes": ["A learned potential took the relaxation's first steps, and DFT finished it. No distortion of lower symmetry was looked for, except any that an order of spins or orbitals brings, so the crystal may be unstable against one.", "The values with spin–orbit coupling rest on a further run, with no atom moved. All the others leave it out. In our tests on six compounds, our DFT code and VASP differed by 0.01 eV per atom on average in the coupling's effect on the formation energy.", "The hull is built from a list of measured and predicted phases of these elements, in the same method. Most of those were relaxed by a learned potential and then loosely by DFT, which in a few left the potential's cell as it was.", "In our tests the cohesive energies of 22 transition metals missed by 0.4 eV per atom on average, and a compound carries its elements' errors in proportion.", "Without spin–orbit coupling, which lowers free atoms of Tl, Pb, Bi and Po, the cohesive energy is too high.", "The states at the Fermi level are averaged over about 0.1 eV.", "The formation energy is relative to bcc Cs, fcc Au, hcp Tl and O₂ molecules.", "Our list of phases has no other structure of this formula, so none was compared."], "structure": {"cell": {"a": 12.938, "b": 4.989, "c": 8.742, "beta": 131.72}, "sites": [["Cs", "4i", 0.4292, 0, 0.7164], ["Au", "4i", 0.13, 0, 0.6923], ["Tl", "4i", 0.2144, 0, 0.1064], ["O", "2a", 0, 0, 0]], "relaxed_in": "r²SCAN", "before_relaxation": {"source": "a calculated one from the Alexandria database", "space_group": "C2/m", "cell": {"a": 13.178, "b": 5.063, "c": 8.883, "beta": 131}, "sites": [["Cs", "4i", 0.4333, 0, 0.7166], ["Au", "4i", 0.1315, 0, 0.688], ["Tl", "4i", 0.2113, 0, 0.1033], ["O", "2a", 0, 0, 0]]}}, "values": {"formation_energy_eV_per_atom": -0.549, "energy_above_hull_meV_per_atom": 73, "cohesive_energy_eV_per_atom": 2.72, "band_gap_eV": 0.0, "states_at_fermi_level_per_eV_per_atom": 0.41, "unenhanced_sommerfeld_coefficient_mJ_per_K2_per_mol_of_atoms": 0.96, "density_g_per_cm3": 8.55, "volume_Å3_per_atom": 30.09, "magnetic_order": "none", "formation_energy_with_spin_orbit_eV_per_atom": -0.524, "band_gap_with_spin_orbit_eV": 0.0, "states_at_fermi_level_with_spin_orbit_per_eV_per_atom": 0.45, "dimensions_of_bonding": 3, "is_polar": false, "nearest_neighbours_Å": {"Tl–O": 2.26, "Au–Au": 2.75, "Cs–O": 3.19}, "neighbours": {"Cs": "2 O at 3.19 Å (103° apart)", "Au": "1 Au at 2.75 Å and 3 Tl (2 at 2.94 and 1 at 3.01 Å)", "Tl": "1 O at 2.26 Å and 3 Au (2 at 2.94 and 1 at 3.01 Å)", "O": "2 Tl at 2.26 Å (180° apart) and 4 Cs at 3.19 Å [OTl₂Cs₄ octahedron, angles 77 to 103°]"}, "shortest_distances_of_other_pairs_Å": {"Tl–Tl": 3.58, "Cs–Au": 3.71, "Cs–Tl": 3.76, "Cs–Cs": 3.98}, "lowest_mixture_of_other_formulas": [{"formula": "CsTlO", "space_group": "C2/m", "share_of_atoms": 0.429, "formation_energy_eV_per_atom": -1.085, "structure_is_from": "the Materials Project"}, {"formula": "Cs4Au7Tl2", "space_group": "R-3m", "share_of_atoms": 0.406, "formation_energy_eV_per_atom": -0.322, "structure_is_by_analogy": true}, {"formula": "CsAu4Tl6", "space_group": "P-6m2", "share_of_atoms": 0.147, "formation_energy_eV_per_atom": -0.143, "structure_is_from": "OQMD"}, {"formula": "CsAu3", "space_group": "R-3m", "share_of_atoms": 0.018, "formation_energy_eV_per_atom": -0.27, "structure_is_by_analogy": true}], "energy_above_that_mixture_meV_per_atom": 73}, "notes_on_the_results": {"notes": ["No moments survive from a start with parallel spins."]}, "run_times": {"relaxation_and_ground_state": ["The learned potential PET-MAD, first guess at the structure, which DFT may not use (7 atoms): 13 s on 4 vCPUs (AMD EPYC).", "Our DFT code, r²SCAN single point, 3 runs (7 atoms): from 21 s (160 k-points, light settings) to 34 s (160 k-points, spin-polarised, light settings) on 4 vCPUs (Intel Xeon), summing to 77 s.", "Our DFT code, r²SCAN single point (7 atoms, 450 k-points): 9 s on 16 vCPUs (Intel Xeon).", "Our DFT code, r²SCAN relaxation (7 atoms, 180 k-points, 6 steps): 19 s on 16 vCPUs (Intel Xeon).", "Our DFT code, r²SCAN single point with band energies (7 atoms, 240 k-points, bands at 324 k-points): 17 s on 16 vCPUs (Intel Xeon).", "Our DFT code, r²SCAN single point with density of states (7 atoms, 108 k-points, 864-point k-mesh for the density of states): 12 s on 16 vCPUs (Intel Xeon).", "Our DFT code, r²SCAN+SOC single point with density of states (7 atoms, 108 k-points, 864-point k-mesh for the density of states): 57 s on 16 vCPUs (Intel Xeon).", "Together these used 36 vCPU-minutes."]}}